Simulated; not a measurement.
{"formula": "La8FeRh2", "space_group": "C2/m", "property": "Bader charges", "method": {"name": "r²SCAN, with Bader's analysis of the density", "program": "our DFT code", "known_error": "In our tests on over 100 crystals, our DFT code's and VASP's mean charges of an element differed by 0.01 e in the median, and by about 0.3 e at most, in perchlorates, where our DFT code's match a calculation with all the electrons."}, "notes": ["Sites are numbered by element in the order of the structure's list, and are given only where an element's atoms differ by 0.05 e or more.", "A Bader charge is not an oxidation state: in a salt it's usually smaller, and in an alloy it also counts how the atoms share the space.", "Our own script averages the atoms' charges, and gives any maximum of the density on a bond between two like atoms of a non-metal or metalloid to those atoms.", "The remaining notes are on the crystal's structure and ground state.", "r²SCAN puts the magnetic metals Cr, Fe and Co too low in energy beside many of their compounds, so one that has been made can seem unstable, most of all where that element is among its competing phases.", "r²SCAN can give a metal moments that are too large, or that the real one lacks, and can choose the wrong order."], "caution": "Some of these results are doubtful; see the notes after them.", "structure": {"cell": {"a": 13.38, "b": 7.27, "c": 7.416, "beta": 91.52}, "sites": [["La", "4i", 0.203, 0, 0.8891], ["La", "4i", 0.2919, 0, 0.4043], ["La", "8j", 0.0366, 0.2463, 0.2495], ["Fe", "2a", 0, 0, 0], ["Rh", "4i", 0.1167, 0, 0.553]], "relaxed_in": "r²SCAN", "starting_structure": "a calculated one from the Alexandria database"}, "values": {"mean_charges_e": null}, "ground_state": {"method": "r²SCAN", "program": "our DFT code", "energy_above_hull_meV_per_atom": 142, "magnetic_order": "antiferromagnetic"}, "notes_on_the_results": {"notes": ["A run for this analysis departs from the ground state's: a moment differs by 0.25 μB. So one of the two isn't converged, or they are in different states. For that reason its figures, which follow, don't count as the crystal's values.", "Bader charges, in e, as each element's mean: La +0.62, Fe −1.47 and Rh −1.75.", "Where an element's atoms differ, their charges by site are: La1 +0.57, La2 +0.67 and La3 +0.62.", "The atoms' regions have mean volumes, in Å³, of: La 34.6, Fe 23.5 and Rh 30.2."]}, "run_times": {"this_property": ["Our DFT code, r²SCAN single point with Bader charges (22 atoms, 128 k-points, spin-polarised): 18 min on 16 vCPUs (AMD EPYC)."]}}